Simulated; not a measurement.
{"formula": "AgAuSe", "space_group": "P2_1", "property": "electric field gradients and quadrupole couplings", "method": {"name": "r²SCAN+rVV10", "program": "dft", "known_error": "These runs use's own PAW data, which differ from the ground state's."}, "notes": ["The gradients are for atoms at rest. Vzz is the tensor's principal value of largest size. A coupling is the size of eQVzz/h, for the isotope's tabulated quadrupole moment Q (Stone, IAEA, INDC(NDS)-0833, 2021).", "Spin–orbit coupling is left out, which can move the gradients at and beside Au. In our tests it moved some heavy elements' by next to nothing, and Bi's in Bi₂Se₃ by over half.", "The remaining notes are on the crystal's structure and ground state.", "r²SCAN+rVV10 puts Cu's and Ag's filled d levels too high, so such a compound's gap is typically 0.6 to 1.1 eV too narrow, and can close."], "caution": "Some of these results are doubtful; see the notes after them.", "values": {"sites": {"Ag": {"Vzz_1e21_V_per_m2": -9.3, "asymmetry": 0.68}, "Au": {"Vzz_1e21_V_per_m2": -28.4, "asymmetry": 0.58, "Vzz_axis": "towards a neighbouring Se", "isotope": "197Au", "quadrupole_coupling_size_MHz": 376, "highest_NQR_line_MHz": 198}, "Se": {"Vzz_1e21_V_per_m2": -8.62, "asymmetry": 1.0}}}, "structure": {"cell": {"a": 4.4, "b": 5.656, "c": 5.519, "beta": 98.65}, "sites": [["Ag", "2a", 0.0302, 0, 0.4419], ["Au", "2a", 0.0031, 0.8611, 0.9463], ["Se", "2a", 0.3564, 0.653, 0.2759]], "relaxed_in": "r²SCAN+rVV10", "starting_structure": "a calculated one from the Alexandria database"}, "ground_state": {"method": "r²SCAN+rVV10", "program": "dft", "energy_above_hull_meV_per_atom": 59, "magnetic_order": "none"}, "notes_on_the_results": {"notes": ["By Löwdin's projections in the DFT code, Au's d orbitals hold 9.72 electrons, and dxy + dx²−y² − (dxz + dyz)/2 − dz² is +0.17, with z along the axis of Vzz. These counts move charge from anions to cations, so they compare only between sites with like neighbours, and to about 0.03 electron. A positive imbalance makes Vzz more positive, but uneven p orbitals, which aren't counted, often outweigh it.", "The gradient at Au is less sure than the known error says. Those of linear gold(I) were 11 to 38% too small, and those of square-planar gold(III) up to 1.9 mm/s off, most of all where the measured one is near zero.", "At Ag and Se, a coarser mesh of k-points may change the gradient by up to a quarter, or by 0.04 × 10²¹ V/m² where it is small.", "Where the asymmetry is near 1, Vzz's sign and axis say little.", "The remaining notes are on the crystal's structure and ground state.", "Another structure of this formula, one from Alexandria in space group C2/m, lies 37 meV per atom below the crystal."]}, "run_times": {"this_property": ["r²SCAN+rVV10 single point with electric field gradients (6 atoms, 2,860 k-points): 46 s on 16 vCPUs (Intel Xeon).", "r²SCAN+rVV10 single point with electric field gradients on a coarser k-mesh as a check (6 atoms, 1,386 k-points): 2.3 min on 4 vCPUs (Intel Xeon).", "r²SCAN+rVV10 single point (6 atoms, 660 k-points): 21 s on 16 vCPUs (AMD EPYC).", "Together these used 27 vCPU-minutes."]}}